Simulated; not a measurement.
{"formula": "V2W4Al3C3", "space_group": "C2/c", "property": "Bader charges", "method": {"name": "r²SCAN, with Bader's analysis of the density", "program": "our DFT code", "known_error": "In our tests on over 100 crystals, our DFT code's and VASP's mean charges of an element differed by 0.01 e in the median, and by about 0.3 e at most, in perchlorates, where our DFT code's match a calculation with all the electrons."}, "notes": ["A Bader charge is not an oxidation state: in a salt it's usually smaller, and in an alloy it also counts how the atoms share the space.", "Our own script averages the atoms' charges, and gives any maximum of the density on a bond between two like atoms of a non-metal or metalloid to those atoms.", "Electrons between the atoms, as in an electride, count as an atom's unless the density has a maximum there.", "The values leave out spin–orbit coupling."], "values": {"mean_charges_e": {"V": 1.09, "W": 0.16, "Al": 0.71, "C": -1.65}, "mean_basin_volumes_Å3": {"V": 9.8, "W": 17.4, "Al": 11.9, "C": 9.3}}, "structure": {"cell": {"a": 8.885, "b": 5.131, "c": 13.747, "beta": 102.44}, "sites": [["V", "8f", 0.0549, 0.0835, 0.9138], ["W", "8f", 0.1132, 0.4169, 0.0898], ["W", "8f", 0.2201, 0.4163, 0.4102], ["Al", "4e", 0, 0.5894, 0.25], ["Al", "8f", 0.1636, 0.0805, 0.2497], ["C", "4c", 0.25, 0.25, 0], ["C", "8f", 0.0806, 0.242, 0.5]], "relaxed_in": "r²SCAN", "starting_structure": "a calculated one from the Open Quantum Materials Database"}, "ground_state": {"method": "r²SCAN", "program": "our DFT code", "energy_above_hull_meV_per_atom": 102, "magnetic_order": "none"}, "run_times": {"this_property": ["Our DFT code, r²SCAN single point with Bader charges (24 atoms, 300 k-points): 68 s on 16 vCPUs (Intel Xeon)."]}}